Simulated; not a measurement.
{"formula": "Mn2FeSbO6", "space_group": "P2_1/c", "property": "altermagnetism and spin splitting", "method": {"name": "r²SCAN+U (U = 1.7 eV on Mn and 2.5 eV on Fe)", "program": "dft", "known_error": "Its classing of a given order agreed with a second analysis for all 137 antiferromagnets in our tests, so it is as sure as the calculated order and structure."}, "notes": ["These values belong to the calculated collinear order, which may well not be the real one, and another order would have others.", "The values leave out spin–orbit coupling.", "The remaining notes are on the crystal's structure and ground state.", "A real form can lie above another if it is made at high pressure or temperature. DFT can also misrank two forms, as r²SCAN puts rutile above anatase, and hcp Co above bcc.", "In our tests on oxides, the gap in r²SCAN with a U missed measured ones by 0.5 eV on average, and was about as often too wide as too narrow.", "r²SCAN+U can choose the wrong magnetic order, or give one to a crystal that really has none."], "caution": "The crystal's structure or ground state is in some doubt; see the notes after the results.", "structure": {"cell": {"a": 5.24, "b": 5.396, "c": 9.255, "beta": 124.11}, "sites": [["Mn", "4e", 0.2337, 0.0492, 0.7464], ["Fe", "2a", 0, 0, 0], ["Sb", "2d", 0.5, 0, 0.5], ["O", "4e", 0.1279, 0.19, 0.4397], ["O", "4e", 0.2478, 0.6946, 0.4322], ["O", "4e", 0.3766, 0.0581, 0.2552]], "relaxed_in": "r²SCAN+U (U = 1.7 eV on Mn and 2.5 eV on Fe)", "starting_structure": "a calculated one from the Materials Project"}, "values": {"is_altermagnet": false, "largest_spin_moment_within_a_sphere_μB": 4.2, "best_other_order_less_best_altermagnet_meV_per_magnetic_atom": -2.4}, "ground_state": {"method": "r²SCAN+U", "program": "dft", "energy_above_hull_meV_per_atom": 40, "magnetic_order": "antiferromagnetic"}, "notes_on_the_results": {"notes": ["In the calculated order, spins are parallel out to 3.08 Å, and opposed in half of the Fe–Mn pairs at 3.21 Å and in half at 3.34 Å. The real crystal's pattern can be another.", "It isn't an altermagnet, since a translation takes one spin's atoms to the other's, which makes the two spins' bands the same at every k-point. Of the orders that were searched, the best altermagnet lies 2.4 meV per Mn or Fe atom higher. That compares the best order of each sort on the structure and k-points of the search's rougher runs, and so leaves out what each gains by relaxing.", "The remaining notes are on the crystal's structure and ground state.", "The crystal lies 40 meV per atom above another structure of this formula, one from the Materials Project in space group R3.", "In rougher runs, whose k-points may differ, another magnetic order has nearly the lowest one's energy, and a gap in r²SCAN+U that is about 0.3 eV narrower."]}}